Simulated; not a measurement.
{"formula": "Ca5MgAu6", "space_group": "Immm", "property": "electric field gradients and quadrupole couplings", "method": {"name": "r²SCAN", "program": "dft", "known_error": "These runs use's own PAW data, which differ from the ground state's."}, "notes": ["The gradients are for atoms at rest. Vzz is the tensor's principal value of largest size. A coupling is the size of eQVzz/h, for the isotope's tabulated quadrupole moment Q (Stone, IAEA, INDC(NDS)-0833, 2021). A site's number counts its element's sites in the structure's order.", "Spin–orbit coupling is left out, which can move the gradients at and beside Au. In our tests it moved some heavy elements' by next to nothing, and Bi's in Bi₂Se₃ by over half."], "caution": "Some of these results are doubtful; see the notes after them.", "structure": {"cell": {"a": 5.086, "b": 7.044, "c": 15.067}, "sites": [["Ca", "2a", 0, 0, 0], ["Ca", "4i", 0, 0, 0.3275], ["Ca", "4j", 0.5, 0, 0.1633], ["Mg", "2d", 0.5, 0, 0.5], ["Au", "4h", 0, 0.2244, 0.5], ["Au", "8l", 0, 0.2664, 0.1579]], "relaxed_in": "r²SCAN", "starting_structure": "a calculated one from the Alexandria database"}, "values": {"sites": {"Ca1": {"Vzz_1e21_V_per_m2": -1.02, "asymmetry": 0.46, "isotope": "43Ca", "quadrupole_coupling_size_MHz": 1.01, "highest_NQR_line_MHz": 0.211}, "Ca2": {"Vzz_1e21_V_per_m2": 0.87, "asymmetry": 0.78, "isotope": "43Ca", "quadrupole_coupling_size_MHz": 0.857, "highest_NQR_line_MHz": 0.172}, "Ca3": {"Vzz_1e21_V_per_m2": null}, "Mg": {"Vzz_1e21_V_per_m2": 0.33, "asymmetry": 0.03, "isotope": "25Mg", "quadrupole_coupling_size_MHz": 1.6, "highest_NQR_line_MHz": 0.479}, "Au1": {"Vzz_1e21_V_per_m2": -13.9, "asymmetry": 0.62, "Vzz_axis": "along a", "isotope": "197Au", "quadrupole_coupling_size_MHz": 184, "highest_NQR_line_MHz": 97.8}, "Au2": {"Vzz_1e21_V_per_m2": -7.49, "asymmetry": 0.08, "Vzz_axis": "along its bonds to Ca and Mg", "isotope": "197Au", "quadrupole_coupling_size_MHz": 99.1, "highest_NQR_line_MHz": 49.6}}}, "ground_state": {"method": "r²SCAN", "program": "dft", "energy_above_hull_meV_per_atom": 47, "magnetic_order": "none"}, "notes_on_the_results": {"notes": ["In 10²¹ V/m², Vzz comes out as −0.1 (asymmetry 0.51) at Ca3. That isn't given as a value, since it changes much with the k-points.", "At Au2, a coarser mesh of k-points changes the gradient by 13%.", "By Löwdin's projections in the DFT code, Au1's d orbitals hold 9.74 electrons, and dxy + dx²−y² − (dxz + dyz)/2 − dz² is −0.02, with z along the axis of Vzz; Au2's d orbitals hold 9.72 electrons, and dxy + dx²−y² − (dxz + dyz)/2 − dz² is −0.01, with z along the axis of Vzz. These counts move charge from anions to cations, so they compare only between sites with like neighbours, and to about 0.03 electron. A positive imbalance makes Vzz more positive, but uneven p orbitals, which aren't counted, often outweigh it.", "The gradient at Au1 and Au2 is less sure than the known error says. Those of linear gold(I) were 11 to 38% too small, and those of square-planar gold(III) up to 1.9 mm/s off, most of all where the measured one is near zero.", "At Ca1, Ca2 and Mg, a coarser mesh of k-points may change the gradient by up to a quarter, or by 0.04 × 10²¹ V/m² where it is small.", "The remaining notes are on the crystal's structure and ground state.", "The crystal's relaxation began in space group C2/m with 12 atoms in the primitive cell, and ended within 0.03 Å of the higher symmetry of space group Immm."]}, "run_times": {"this_property": ["r²SCAN single point with electric field gradients (12 atoms, 784 k-points): 29 s on 16 vCPUs (Intel Xeon).", "r²SCAN single point with electric field gradients on a coarser k-mesh as a check (12 atoms, 320 k-points): 45 s on 4 vCPUs (Intel Xeon).", "r²SCAN single point (12 atoms, 320 k-points): 23 s on 16 vCPUs (AMD EPYC).", "Together these used 17 vCPU-minutes."]}}